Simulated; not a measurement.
{"formula": "Ho2CdS4", "space_group": "Fd-3m", "property": "large polarons", "method": {"name": "r²SCAN+rVV10, by Fröhlich's model and Feynman's solution of it, from the band masses, the Born charges and the vibrations at Γ, with the response to a field in r²SCAN", "program": "our DFT code", "known_error": "In our tests on six simple semiconductors and halides, the electrons' coupling lay within 20% of the value that follows from measurements in five (listed by Devreese, arXiv:cond-mat/0004497) and was half of it in CuCl (whose measured phonon we took from memory), and holes, edges of d or f bands and compounds of Pb, Bi or Po weren't tested; none of those tests used our PAW files with 4f in the core."}, "notes": ["With 4f held in the core, the band edges are those of the other electrons, and the real crystal may have a 4f level between them.", "Masses are in electron masses, at the polar phonons' energy from each band edge, and α is the Fröhlich coupling. The model leaves out short-range forces, which can trap a carrier whatever its α.", "The remaining notes are on the crystal's structure and ground state.", "Ho is calculated as trivalent, with its 4f electrons held in the core, so their moment and levels are left out. Its PAW file is pslibrary's, regenerated with an added f projector that was set by agreement with VASP.", "The gap in r²SCAN+rVV10 is typically 20 to 30% too narrow, by our tests."], "structure": {"origin_choice": 2, "cell": {"a": 11.147}, "sites": [["Ho", "16c", 0, 0, 0], ["Cd", "8b", 0.375, 0.375, 0.375], ["S", "32e", 0.243, 0.243, 0.243]], "relaxed_in": "r²SCAN+rVV10", "starting_structure": "a calculated one from the Materials Project"}, "values": {"electron_frohlich_coupling": 1.01, "electron_polaron_binding_meV": 37, "electron_polaron_mass_m_e": 0.31, "hole_frohlich_coupling": 1.94, "hole_polaron_binding_meV": 71, "hole_polaron_mass_m_e": 1.6, "mean_longitudinal_polar_phonon_meV": 36}, "ground_state": {"method": "r²SCAN+rVV10", "program": "our DFT code", "energy_above_hull_meV_per_atom": 4, "magnetic_order_without_4f_moments": "none"}, "notes_on_the_results": {"notes": ["ε∞ is 5.61 and ε₀ is 13.1, and 1/ε∞ − 1/ε₀, as a mean over directions, is 0.102. The longitudinal polar modes that screen most lie between 30 and 41 meV.", "Electrons, at Γ: the conductivity mass is 0.26, and α uses ⟨√m⟩² = 0.26. Summed over the polar modes, α is 1.01, and with a mean phonon of 36 meV the length √(ħ/2mω) is 20.3 Å. The polaron is bound by 36.7 meV, and its mass is 0.31.", "Holes, at Γ: the conductivity mass is 1.1, and α uses ⟨√m⟩² = 0.94, over 3 bands. Summed over the polar modes, α is 1.94, and with a mean phonon of 36 meV the length √(ħ/2mω) is 10.6 Å. The polaron is bound by 71.4 meV, and its mass is 1.6. The bands' mixing, which is left out, would make the polaron heavier. By direction and band, the masses run from about 0.22 to 2.9 or more, so one mass stands for them only roughly."]}, "run_times": {"this_property": ["Our DFT code, r²SCAN+rVV10 finite-difference Γ-point phonons with their ground state (14 atoms, 4×4×4 k-mesh): 1.7 min on 16 vCPUs (Intel Xeon).", "Our DFT code, r²SCAN DFPT permittivity and Born charges with their ground state (14 atoms, 4×4×4 k-mesh, 6×6×6 k-mesh for the field's response in a reduced basis): 2.2 min on 16 vCPUs (AMD EPYC).", "Our DFT code, r²SCAN+rVV10 single point with band energies (14 atoms, 3×3×3 k-mesh, bands at 49 k-points): 7 s on 16 vCPUs (Intel Xeon).", "Together these used 63 vCPU-minutes."]}}